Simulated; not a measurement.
{"material": "amorphous Hf₆₀Y₃₂La₈ oxide", "family": "amorphous high-κ oxides", "design": {"base": "Hf", "second": "La", "second_percent": 8, "third": "Y", "third_percent": 32, "fourth": null, "fourth_percent": 0, "nitrogen": 0}, "nominal_atomic_percent": {"Hf": 21.43, "La": 2.86, "O": 64.29, "Y": 11.43}, "method": "One cell of this glass, which learned potentials quenched from the melt and DFT then relaxed. One cell's values scatter about the glass's. Springs kept the hot anions from pairing. So fast a quench leaves more disorder than a real glass has, and the composition may really crystallise or unmix. VASP then calculated the cells in r²SCAN+rVV10 at one k-point, without spin. A cell counts as relaxed if no force is over 0.15 eV/Å. A learned potential proposes how the ions follow a strain or a field, and directions in which it slides are pinned. That can leave one cell's modulus a fifth too high. The moduli are Voigt's averages, an upper bound. Neighbours are counted within 1.32 times the cation's usual distance to its three nearest anions, and their means are over the cations. The mean bond length averages each kind of bond's median. The formation energy is from the elements' crystals and molecules, whose runs had their own cutoff and k-meshes, with no correction. The electrons' responses are plain r²SCAN's. The spectrum is of independent electrons on a finer mesh, with the empty bands raised by HSE06's shift. Tauc's line is fitted where α is 30,000 to 200,000 per cm, and no gap is given where it ends well below the cells' lowest transitions. The index is at 633 nm, from ε∞ in a finite field, with that spectrum's dispersion.", "check_against_measurements": {"summary": "Against measurements on dense films and bulk glasses of oxides and oxynitrides, this method's mean error, and its root-mean-square error in a change, were: density 1% low and 5% (45 cases); Young's modulus 18% low and 21% (29 cases); index 1% high and 3% (34 cases); dielectric constant κ 3% low and 37% (76 cases); Tauc gap 13% low and 23% (31 cases, and 1 with no value). Over amorphous materials of all sorts, they were 1% high and 2% for 50 bond lengths, and 1% high and 13% for 53 coordination numbers. No formation energy or thermal conductivity was compared.", "properties": {"density": {"bar": "met", "least_change_taken_as_resolved": "12%"}, "Young's modulus": {"bar": "missed, with an error in a change of 21% (23% among films), against a bar of 11% and 64% for predicting no change", "least_change_taken_as_resolved": "26%"}, "refractive index": {"bar": "missed, with an error in a change of 4.1% among films, against a bar of 3.5% and 19% for predicting no change", "least_change_taken_as_resolved": "7%"}, "dielectric constant κ": {"bar": "missed, with an error in a change of 37% (45% among films), against a bar of 15% and 90% for predicting no change", "least_change_taken_as_resolved": "57%"}, "Tauc gap": {"bar": "missed, with an error in a change of 23%, against a bar of 9% and 39% for predicting no change", "least_change_taken_as_resolved": "26%"}, "mean bond length": {"bar": "missed, with an error in a change of 2.7% among films, against a bar of 2% and 22% for predicting no change", "least_change_taken_as_resolved": "4%"}, "mean coordination number": {"bar": "missed, with an error in a change of 13% (15% among films), against a bar of 10% and 69% for predicting no change", "least_change_taken_as_resolved": "17%"}}}, "atoms_in_the_cell": {"Hf": 21, "La": 3, "O": 63, "Y": 11}, "density_g_per_cm3": 7.772, "youngs_modulus_gpa": 139.952, "mean_coordination": 6.4, "mean_bond_length_angstrom": 2.211, "formation_energy_ev_per_atom": -3.766, "static_dielectric_constant": 17.734, "refractive_index": 2.046, "tauc_gap_ev": 5.489, "bulk_modulus_gpa": 121.926, "shear_modulus_gpa": 53.47, "electronic_dielectric_constant": 4.069, "hse06_gap_between_levels_at_gamma_ev": 5.221, "failures": [], "structure_from_the_learned_potential": {"cubic_cell_side_angstrom": 10.971, "positions_angstrom": {"Hf": [[8.735, 0.953, 5.849], [1.345, 1.93, 5.233], [2.278, 10.082, 10.705], [4.674, 7.107, 10.946], [1.628, 8.085, 2.125], [0.646, 2.152, 10.45], [10.03, 7.205, 3.92], [7.104, 1.313, 3.133], [2.659, 5.23, 2.424], [1.186, 5.028, 5.27], [4.792, 3.556, 4.536], [9.123, 4.213, 9.358], [3.406, 3.837, 7.99], [2.152, 7.49, 8.247], [4.961, 1.005, 10.081], [6.337, 2.913, 7.888], [4.612, 9.251, 2.727], [1.697, 5.1, 10.363], [2.661, 2.083, 2.193], [5.746, 6.804, 7.482], [7.253, 8.574, 5.23]], "La": [[6.884, 9.675, 8.536], [7.525, 9.355, 1.252], [4.493, 0.326, 5.884]], "O": [[1.856, 6.607, 6.413], [3.858, 10.516, 9.569], [8.604, 10.853, 7.557], [8.151, 6.788, 4.643], [8.959, 5.092, 7.618], [3.53, 5.345, 0.421], [4.178, 1.718, 0.821], [2.858, 8.065, 10.17], [9.41, 10.53, 10.895], [3.012, 5.616, 8.793], [9.713, 8.588, 5.462], [1.19, 6.605, 3.669], [10.75, 3.398, 5.26], [9.272, 8.397, 9.259], [10.252, 2.024, 1.081], [0.341, 9.066, 3.352], [7.895, 2.659, 6.692], [1.778, 3.53, 1.068], [8.512, 0.196, 2.18], [8.674, 2.258, 4.12], [2.87, 9.671, 1.698], [1.165, 6.313, 1.089], [2.06, 3.222, 9.343], [5.546, 4.86, 7.745], [7.729, 10.633, 4.745], [10.673, 0.602, 5.701], [10.88, 4.168, 10.377], [9.112, 7.659, 2.052], [5.936, 9.566, 6.452], [0.725, 8.865, 7.64], [4.727, 2.977, 9.412], [3.388, 5.172, 4.529], [5.683, 7.021, 5.491], [5.725, 10.836, 2.599], [5.821, 1.807, 4.57], [3.955, 7.775, 7.359], [6.004, 5.883, 0.976], [5.276, 8.727, 0.855], [5.825, 7.496, 9.402], [1.64, 0.814, 0.873], [0.565, 6.501, 9.231], [0.62, 9.019, 0.571], [6.517, 4.479, 4.206], [3.515, 7.198, 2.518], [3.467, 9.343, 4.446], [7.365, 3.16, 9.672], [4.142, 3.746, 2.505], [8.67, 5.672, 10.519], [0.856, 1.351, 3.305], [1.458, 3.941, 3.49], [7.575, 7.706, 7.177], [1.14, 0.304, 9.511], [5.812, 0.975, 8.111], [6.645, 0.108, 10.604], [4.617, 2.882, 6.567], [2.055, 3.566, 6.475], [6.991, 2.585, 1.566], [9.881, 2.016, 9.383], [3.219, 1.978, 4.218], [10.407, 5.971, 5.57], [6.415, 8.301, 3.293], [2.187, 0.377, 6.176], [9.359, 5.13, 3.175]], "Y": [[3.604, 7.274, 5.155], [5.378, 3.801, 0.592], [10.255, 10.378, 8.9], [10.371, 3.233, 2.885], [7.28, 6.025, 2.784], [0.798, 9.708, 5.554], [8.361, 1.505, 0.049], [8.666, 4.433, 5.399], [10.095, 7.193, 10.915], [10.706, 10.843, 1.855], [9.739, 7.224, 7.402]]}}, "structure_relaxed_by_dft": {"cubic_cell_side_angstrom": 10.953, "positions_angstrom": {"Hf": [[8.725, 0.956, 5.845], [1.342, 1.93, 5.233], [2.265, 10.072, 10.69], [4.657, 7.095, 10.921], [1.63, 8.072, 2.114], [0.649, 2.156, 10.438], [10.021, 7.192, 3.909], [7.087, 1.315, 3.133], [2.65, 5.218, 2.406], [1.184, 5.023, 5.254], [4.772, 3.556, 4.533], [9.102, 4.187, 9.338], [3.398, 3.826, 7.978], [2.149, 7.483, 8.229], [4.952, 0.995, 10.066], [6.319, 2.902, 7.873], [4.61, 9.232, 2.715], [1.693, 5.095, 10.337], [2.646, 2.084, 2.196], [5.752, 6.787, 7.451], [7.26, 8.56, 5.22]], "La": [[6.877, 9.639, 8.54], [7.522, 9.338, 1.244], [4.504, 0.321, 5.863]], "O": [[1.816, 6.638, 6.384], [3.857, 10.477, 9.567], [8.59, 10.832, 7.548], [8.145, 6.777, 4.632], [8.937, 5.096, 7.61], [3.526, 5.329, 0.403], [4.16, 1.711, 0.817], [2.852, 8.04, 10.157], [9.413, 10.516, 10.892], [2.991, 5.609, 8.762], [9.695, 8.586, 5.45], [1.195, 6.582, 3.649], [10.734, 3.394, 5.248], [9.231, 8.387, 9.26], [10.241, 2.021, 1.084], [0.352, 9.047, 3.353], [7.895, 2.653, 6.698], [1.782, 3.531, 1.056], [8.495, 0.204, 2.184], [8.66, 2.26, 4.124], [2.87, 9.661, 1.691], [1.175, 6.301, 1.082], [2.054, 3.214, 9.328], [5.523, 4.848, 7.722], [7.691, 10.63, 4.747], [10.668, 0.605, 5.699], [10.861, 4.168, 10.359], [9.116, 7.653, 2.044], [5.921, 9.511, 6.448], [0.721, 8.869, 7.647], [4.707, 2.964, 9.394], [3.369, 5.161, 4.541], [5.683, 6.998, 5.461], [5.703, 10.832, 2.612], [5.815, 1.82, 4.571], [3.95, 7.737, 7.339], [5.986, 5.883, 0.978], [5.272, 8.718, 0.844], [5.812, 7.474, 9.377], [1.633, 0.812, 0.874], [0.556, 6.499, 9.209], [0.626, 8.998, 0.56], [6.505, 4.473, 4.209], [3.516, 7.185, 2.5], [3.455, 9.332, 4.431], [7.333, 3.154, 9.66], [4.137, 3.743, 2.504], [8.649, 5.635, 10.523], [0.858, 1.342, 3.304], [1.462, 3.917, 3.476], [7.579, 7.681, 7.154], [1.141, 0.321, 9.494], [5.795, 0.96, 8.093], [6.643, 0.106, 10.591], [4.604, 2.872, 6.558], [2.042, 3.571, 6.465], [6.978, 2.595, 1.57], [9.858, 2.029, 9.371], [3.217, 1.982, 4.213], [10.384, 5.962, 5.558], [6.418, 8.295, 3.278], [2.201, 0.379, 6.172], [9.356, 5.135, 3.169]], "Y": [[3.599, 7.265, 5.144], [5.372, 3.8, 0.582], [10.241, 10.363, 8.885], [10.342, 3.226, 2.883], [7.262, 6.015, 2.782], [0.819, 9.689, 5.549], [8.352, 1.507, 0.062], [8.646, 4.429, 5.392], [10.076, 7.166, 10.896], [10.686, 10.825, 1.866], [9.739, 7.212, 7.393]]}}, "run_times": ["melt and quench on the learned potential PET-MAD-S 1.6 (with VASP's single points, to correct its pressure), 6 runs (98 to 101 atoms): 3,860 to 9,628 s each on 4 vCPUs (AMD EPYC, Intel Xeon).", "r²SCAN+rVV10 relaxation in VASP, 6 runs (98 to 101 atoms): 384 to 2,523 s each on 16 vCPUs (AMD EPYC, Intel Xeon).", "r²SCAN response to a field in VASP, 4 runs (98 to 101 atoms): 1,217 to 10,627 s each on 16 vCPUs (AMD EPYC, Intel Xeon).", "r²SCAN+rVV10 force constants in VASP, 4 runs (98 to 101 atoms): 843 to 1,209 s each on 16 vCPUs (AMD EPYC, Intel Xeon).", "r²SCAN+rVV10 elastic constants in VASP, 6 runs (98 to 101 atoms): 1,061 to 1,601 s each on 16 vCPUs (AMD EPYC, Intel Xeon).", "HSE06 levels in VASP, 4 runs (98 to 101 atoms): 218 to 444 s each on 16 vCPUs (AMD EPYC, Intel Xeon).", "r²SCAN optical spectrum in VASP, 4 runs (98 to 101 atoms): 721 to 1,197 s each on 16 vCPUs (AMD EPYC, Intel Xeon)."]}